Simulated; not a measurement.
{"formula": "CeAuIn", "space_group": "P-62m", "property": "a calculation that gave no result", "of": {"calculation": "magnetocrystalline anisotropy", "settings": {"functional": "r2SCAN", "self-consistent": false}}, "method": {"name": "magnetocrystalline anisotropy, for the crystal as relaxed in r²SCAN", "program": "dft"}, "notes": ["The remaining notes are on the crystal's structure and ground state.", "r²SCAN leaves the 4f electron of trivalent Ce at the Fermi level, which can make an insulator a metal. A partly filled 4f shell has several states in r²SCAN, and a calculation can end in one that is up to 0.1 eV per atom above the lowest.", "r²SCAN can give a metal moments that are too large, or that the real one lacks, and can choose the wrong order."], "caution": "The crystal's structure or ground state is in some doubt; see the notes after the results.", "structure": {"cell": {"a": 7.766, "c": 4.269}, "sites": [["Ce", "3f", 0.4146, 0, 0], ["Au", "1a", 0, 0, 0], ["Au", "2d", "1/3", "2/3", 0.5], ["In", "3g", 0.7523, 0, 0.5]], "relaxed_in": "r²SCAN", "starting_structure": "a measured one from the Crystallography Open Database"}, "ground_state": {"method": "r²SCAN", "program": "dft", "energy_above_hull_meV_per_atom": 0, "magnetic_order": "ferromagnetic", "kind_of_order_is_decided_in_this_method": false}, "notes_on_the_results": {"notes": ["The anisotropy is not settled, since the spins' response to spin–orbit coupling could not be solved.", "The remaining notes are on the crystal's structure and ground state.", "One compound that might be among its lowest competing phases, Ce₂Au₃In₅ (space group Pnma, with 80 atoms in its primitive cell), went uncalculated, so the energy above the hull may be too low.", "The magnetic order is undecided, since the lowest states are too close to rank with confidence.", "The magnetic order is in doubt, since the runs that ranked the orders may have filled the orbitals differently."]}, "run_times": {"this_calculation": ["r²SCAN single point with force-theorem magnetic anisotropy, stopped by an error (9 atoms, 225 k-points, spin-polarised): 76 s on 16 vCPUs (AMD EPYC)."]}}